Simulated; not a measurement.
{"formula": "Ti2VMo", "space_group": "Fm-3m", "property": "orbital make-up of the electronic states", "method": {"name": "r²SCAN, with Löwdin's projections of the states", "program": "our DFT code", "known_error": "In our tests on 61 crystals, our DFT code and VASP agreed within 0.05 eV on a centre and 1 point on a share nine times in ten, but another choice of orbitals often changes a share by 10 to 60% of itself, and typically moves a centre by 0.1 eV, or by 0.3 for an early metal's d and 0.7 for a metal's p."}, "notes": ["Our DFT code projects the states on free atoms' orbitals, made orthogonal by Löwdin's method, and our own script averages over energy, so counts and shares are approximate.", "A shell's centre is the mean energy of the middle 80% of its filled states, over all its element's atoms, and its marks are the means around their 10% and 90% points. Its count includes its share of the bonds, so a formally empty shell has one too.", "Energies are from the Fermi level, and states are counted down to −17 eV. A shell may have gaps between its marks, so its centre is a mean and needn't be a level. Weight in a distant band can pull a mark far out, and the centre too.", "Densities of states are of both spins, and are converged to about 5%, except beside narrow peaks and in dips. Those at the Fermi level are averaged over about 0.1 eV, so beside a steep edge they take in its tail.", "The rest of the states lies in shells that aren't named, such as most elements' outer s, or in no orbital, as between the atoms. Most metals' empty p shells aren't projected on, so their neighbours' counts and shares take in part of that weight.", "The remaining notes are on the crystal's structure and ground state.", "r²SCAN can give a metal moments that are too large, or that the real one lacks, and can choose the wrong order."], "values": {"filled_shells": {"Ti 3d": {"electrons_per_atom": 2.9, "centre_eV": -1.46, "lower_mark_eV": -2.9, "upper_mark_eV": -0.3}, "V 3d": {"electrons_per_atom": 3.8, "centre_eV": -1.53, "lower_mark_eV": -2.9, "upper_mark_eV": -0.4}, "Mo 4d": {"electrons_per_atom": 5.6, "centre_eV": -1.61, "lower_mark_eV": -3.0, "upper_mark_eV": -0.4}}, "states_at_the_fermi_level_per_eV_per_atom": 0.96, "mean_states_per_eV_per_atom_in_ranges_from_the_fermi_level": {"−1.5 to 0 eV": 1.43, "−0.3 to 0 eV": 1.15, "0 to 0.3 eV": 0.91, "0 to 1.5 eV": 0.84}, "shares_at_the_fermi_level_percent": {"Ti 3d": 43, "Mo 4d": 20, "V 3d": 18, "the rest": 19}, "states_at_the_fermi_level_per_eV_per_atom_of_its_element": {"Ti 3d": 0.83, "V 3d": 0.68, "Mo 4d": 0.78}}, "structure": {"cell": {"a": 6.334}, "sites": [["Ti", "8c", 0.25, 0.25, 0.25], ["V", "4a", 0, 0, 0], ["Mo", "4b", 0.5, 0.5, 0.5]], "relaxed_in": "r²SCAN", "starting_structure": "a calculated one from the Alexandria database"}, "ground_state": {"method": "r²SCAN", "program": "our DFT code", "energy_above_hull_meV_per_atom": 25, "magnetic_order": "ferromagnetic"}, "notes_on_the_results": {"notes": ["Within 1.5 eV of the Fermi level the density of states, per eV and atom and averaged over about 0.1 eV, is highest (1.96) at −1.00 eV. It stays above half of that from −2.98 to −0.03 eV, which reaches beyond those 1.5 eV. Within 1.5 eV of the Fermi level it is lowest (0.63) at +1.25 eV."]}, "run_times": {"this_property": ["Our DFT code, r²SCAN single point with density of states (4 atoms, 10×10×10 k-mesh, 18×18×18 k-mesh for the density of states, spin-polarised): 21 s on 4 vCPUs (AMD EPYC)."]}}